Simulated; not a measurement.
{"series": "Wet etching by peracetic acid, as an oxidant, with 3 further water molecules: Si–H, with OH or GeH₃ on the centre", "what_changes": "the number of GeH₃ groups on the centre", "about": "These values are gathered from the members' own records, and the series may have further members that aren't given here. A pair of members is compared in the methods that have both. The methods disagree on it if two put it in opposite orders, each by more than any stated margin, and it's otherwise too close to tell if one is within that margin. Signs are counted likewise. A percentage is null where the mean size is within the margin. Agreement between methods doesn't show that they're right.", "quantities": [{"quantity": "the free-energy barrier at 25 °C, in kJ/mol, as the largest rise from the separate reactants, their complex or an intermediate", "methods_and_checks": ["Each cluster is a free molecule, whose name gives the bond that breaks after a dash, or as atoms 1 and 2 of its SMILES, and one step's rate isn't a film's etch rate. The functionals' values are def2-TZVPD single points by PySCF 2.15.1, in SMD water unless another continuum is named, on B3LYP-D4's structures, which a learned potential proposed, and with B3LYP-D4's vibrations. Any CCSD(T) is Psi4 1.11's DLPNO, with MP2's correction to the basis limit and ωB97M-V's solvation. The separate reactants are the cluster alone, and the etchant with its waters, each at 1 mol/L but for water, which is pure. Every method's barrier is along the path whose top is the lowest found by ωB97M-V, though it may start from a minimum beside that path, and every method's highest free energy is on that same path, which needn't be the lowest by the other methods. These calculations missed their check against measurements. ωB97M-V's barriers are 13 kJ/mol (17%) off on average for molecules in water, and order 49 of 53 clearly different pairs rightly, but its differences are about as far off as the measured ones are large. Against films' etch rates it's 27 kJ/mol (30%) off for Si, Ge and their compounds, and 44 (54%) too low for metals' oxides. It orders only 24 of 35 clear pairs of films rightly, and wrongly makes nitride faster than silica in dilute HF, and Ge slower than Si in H₂O₂.", "In our oxidations by peroxides, ωB97M-V is on average 14 kJ/mol (about 12% of the barrier) above CCSD(T) at 100 highest saddles whose O–O is over 1.7 Å, by up to 49, but on average level with it at 292 shorter ones. So a barrier with a long O–O is probably too high, and its choice between two mechanisms with unlike O–O lengths is unreliable.", "The products' complex is the lowest oxidised form that was found, which may lie further steps beyond the last saddle."], "members": [{"member": "Si(OH)₃–H", "note": "Oxidation in several steps.", "ωB97M-V": 103.0, "PBE0-D3(BJ)": 82.3, "r²SCAN-D4": 54.3, "LC-ωPBE-D3(BJ)": 121.2, "ωB97M-V in C-PCM": 111.2}, {"member": "Si(GeH₃)₂(OH)–H", "note": "Oxidation in several steps.", "ωB97M-V": 101.7, "PBE0-D3(BJ)": 84.4, "r²SCAN-D4": 57.5, "LC-ωPBE-D3(BJ)": 117.1, "ωB97M-V in C-PCM": 114.5}, {"member": "Si(GeH₃)₃–H", "note": "Oxidation in one step. Its record lists a doubt.", "ωB97M-V": 141.2, "PBE0-D3(BJ)": 107.7, "r²SCAN-D4": 74.6, "LC-ωPBE-D3(BJ)": 160.1, "ωB97M-V in C-PCM": 157.2}], "agreement": {"margin": 4.0, "all methods": {"on_each_member's_sign": {"agree": 3, "disagree": 0}, "on_each_pair's_order": {"agree": 2, "disagree": 0, "too_close_to_tell": 1}}, "PBE0-D3(BJ) against ωB97M-V": {"on_each_member's_sign": {"agree": 3, "disagree": 0}, "on_each_pair's_order": {"agree": 2, "disagree": 0, "too_close_to_tell": 1}, "mean_difference": -23.8, "mean_absolute_difference_as_percent_of_the_mean_size": 20.7, "mean_absolute_difference_in_changes_between_members_as_percent_of_their_mean_size": 41.0}, "r²SCAN-D4 against ωB97M-V": {"on_each_member's_sign": {"agree": 3, "disagree": 0}, "on_each_pair's_order": {"agree": 2, "disagree": 0, "too_close_to_tell": 1}, "mean_difference": -53.2, "mean_absolute_difference_as_percent_of_the_mean_size": 46.1, "mean_absolute_difference_in_changes_between_members_as_percent_of_their_mean_size": 56.7}, "LC-ωPBE-D3(BJ) against ωB97M-V": {"on_each_member's_sign": {"agree": 3, "disagree": 0}, "on_each_pair's_order": {"agree": 2, "disagree": 0, "too_close_to_tell": 1}, "mean_difference": 17.5, "mean_absolute_difference_as_percent_of_the_mean_size": 15.2, "mean_absolute_difference_in_changes_between_members_as_percent_of_their_mean_size": 8.9}, "ωB97M-V in C-PCM against ωB97M-V": {"on_each_member's_sign": {"agree": 3, "disagree": 0}, "on_each_pair's_order": {"agree": 2, "disagree": 0, "too_close_to_tell": 1}, "mean_difference": 12.3, "mean_absolute_difference_as_percent_of_the_mean_size": 10.7, "mean_absolute_difference_in_changes_between_members_as_percent_of_their_mean_size": 19.7}}}, {"quantity": "the path's highest free energy above the separate reactants at 25 °C, in kJ/mol", "methods_and_checks": ["Each cluster is a free molecule, whose name gives the bond that breaks after a dash, or as atoms 1 and 2 of its SMILES, and one step's rate isn't a film's etch rate. The functionals' values are def2-TZVPD single points by PySCF 2.15.1, in SMD water unless another continuum is named, on B3LYP-D4's structures, which a learned potential proposed, and with B3LYP-D4's vibrations. Any CCSD(T) is Psi4 1.11's DLPNO, with MP2's correction to the basis limit and ωB97M-V's solvation. The separate reactants are the cluster alone, and the etchant with its waters, each at 1 mol/L but for water, which is pure. Every method's barrier is along the path whose top is the lowest found by ωB97M-V, though it may start from a minimum beside that path, and every method's highest free energy is on that same path, which needn't be the lowest by the other methods. These calculations missed their check against measurements. ωB97M-V's barriers are 13 kJ/mol (17%) off on average for molecules in water, and order 49 of 53 clearly different pairs rightly, but its differences are about as far off as the measured ones are large. Against films' etch rates it's 27 kJ/mol (30%) off for Si, Ge and their compounds, and 44 (54%) too low for metals' oxides. It orders only 24 of 35 clear pairs of films rightly, and wrongly makes nitride faster than silica in dilute HF, and Ge slower than Si in H₂O₂.", "In our oxidations by peroxides, ωB97M-V is on average 14 kJ/mol (about 12% of the barrier) above CCSD(T) at 100 highest saddles whose O–O is over 1.7 Å, by up to 49, but on average level with it at 292 shorter ones. So a barrier with a long O–O is probably too high, and its choice between two mechanisms with unlike O–O lengths is unreliable.", "The products' complex is the lowest oxidised form that was found, which may lie further steps beyond the last saddle."], "members": [{"member": "Si(OH)₃–H", "ωB97M-V": 103.0, "PBE0-D3(BJ)": 82.3, "r²SCAN-D4": 54.3, "LC-ωPBE-D3(BJ)": 121.2, "ωB97M-V in C-PCM": 111.2}, {"member": "Si(GeH₃)₂(OH)–H", "ωB97M-V": 101.7, "PBE0-D3(BJ)": 84.4, "r²SCAN-D4": 57.5, "LC-ωPBE-D3(BJ)": 117.1, "ωB97M-V in C-PCM": 114.5}, {"member": "Si(GeH₃)₃–H", "ωB97M-V": 141.2, "PBE0-D3(BJ)": 107.7, "r²SCAN-D4": 74.6, "LC-ωPBE-D3(BJ)": 160.1, "ωB97M-V in C-PCM": 157.2}], "agreement": {"margin": 4.0, "all methods": {"on_each_member's_sign": {"agree": 3, "disagree": 0}, "on_each_pair's_order": {"agree": 2, "disagree": 0, "too_close_to_tell": 1}}, "PBE0-D3(BJ) against ωB97M-V": {"on_each_member's_sign": {"agree": 3, "disagree": 0}, "on_each_pair's_order": {"agree": 2, "disagree": 0, "too_close_to_tell": 1}, "mean_difference": -23.8, "mean_absolute_difference_as_percent_of_the_mean_size": 20.7, "mean_absolute_difference_in_changes_between_members_as_percent_of_their_mean_size": 41.0}, "r²SCAN-D4 against ωB97M-V": {"on_each_member's_sign": {"agree": 3, "disagree": 0}, "on_each_pair's_order": {"agree": 2, "disagree": 0, "too_close_to_tell": 1}, "mean_difference": -53.2, "mean_absolute_difference_as_percent_of_the_mean_size": 46.1, "mean_absolute_difference_in_changes_between_members_as_percent_of_their_mean_size": 56.7}, "LC-ωPBE-D3(BJ) against ωB97M-V": {"on_each_member's_sign": {"agree": 3, "disagree": 0}, "on_each_pair's_order": {"agree": 2, "disagree": 0, "too_close_to_tell": 1}, "mean_difference": 17.5, "mean_absolute_difference_as_percent_of_the_mean_size": 15.2, "mean_absolute_difference_in_changes_between_members_as_percent_of_their_mean_size": 8.9}, "ωB97M-V in C-PCM against ωB97M-V": {"on_each_member's_sign": {"agree": 3, "disagree": 0}, "on_each_pair's_order": {"agree": 2, "disagree": 0, "too_close_to_tell": 1}, "mean_difference": 12.3, "mean_absolute_difference_as_percent_of_the_mean_size": 10.7, "mean_absolute_difference_in_changes_between_members_as_percent_of_their_mean_size": 19.7}}}, {"quantity": "the free energy of the whole reaction with the neutral reagent, between separate molecules with no explicit water at 25 °C, in kJ/mol", "methods_and_checks": ["Each cluster is a free molecule, whose name gives the bond that breaks after a dash, or as atoms 1 and 2 of its SMILES, and one step's rate isn't a film's etch rate. The functionals' values are def2-TZVPD single points by PySCF 2.15.1, in SMD water unless another continuum is named, on B3LYP-D4's structures, which a learned potential proposed, and with B3LYP-D4's vibrations. Any CCSD(T) is Psi4 1.11's DLPNO, with MP2's correction to the basis limit and ωB97M-V's solvation. The separate reactants are the cluster alone, and the etchant with its waters, each at 1 mol/L but for water, which is pure.", "Against eight measured equilibria, ωB97M-V's net reactions are 28 kJ/mol (109%) too favourable for the four in which HF replaces a borate's OH, and 6 (47%) off on average for the rest."], "members": [{"member": "Si(OH)₃–H", "ωB97M-V": -449.2, "PBE0-D3(BJ)": -441.1, "r²SCAN-D4": -438.6, "LC-ωPBE-D3(BJ)": -451.0, "CCSD(T)": -458.6, "ωB97M-V in C-PCM": -444.7}, {"member": "Si(GeH₃)₂(OH)–H", "ωB97M-V": -437.0, "PBE0-D3(BJ)": -426.4, "r²SCAN-D4": -422.3, "LC-ωPBE-D3(BJ)": -438.2, "CCSD(T)": -444.6, "ωB97M-V in C-PCM": -432.6}, {"member": "Si(GeH₃)₃–H", "ωB97M-V": -400.2, "PBE0-D3(BJ)": -391.2, "r²SCAN-D4": -386.9, "LC-ωPBE-D3(BJ)": -401.4, "CCSD(T)": -408.5, "ωB97M-V in C-PCM": -395.9}], "agreement": {"margin": 4.0, "all methods": {"on_each_member's_sign": {"agree": 3, "disagree": 0}, "on_each_pair's_order": {"agree": 3, "disagree": 0}}, "PBE0-D3(BJ) against ωB97M-V": {"on_each_member's_sign": {"agree": 3, "disagree": 0}, "on_each_pair's_order": {"agree": 3, "disagree": 0}, "mean_difference": 9.23, "mean_absolute_difference_as_percent_of_the_mean_size": 2.2, "mean_absolute_difference_in_changes_between_members_as_percent_of_their_mean_size": 5.1}, "r²SCAN-D4 against ωB97M-V": {"on_each_member's_sign": {"agree": 3, "disagree": 0}, "on_each_pair's_order": {"agree": 3, "disagree": 0}, "mean_difference": 12.9, "mean_absolute_difference_as_percent_of_the_mean_size": 3.0, "mean_absolute_difference_in_changes_between_members_as_percent_of_their_mean_size": 8.4}, "LC-ωPBE-D3(BJ) against ωB97M-V": {"on_each_member's_sign": {"agree": 3, "disagree": 0}, "on_each_pair's_order": {"agree": 3, "disagree": 0}, "mean_difference": -1.4, "mean_absolute_difference_as_percent_of_the_mean_size": 0.3, "mean_absolute_difference_in_changes_between_members_as_percent_of_their_mean_size": 1.2}, "CCSD(T) against ωB97M-V": {"on_each_member's_sign": {"agree": 3, "disagree": 0}, "on_each_pair's_order": {"agree": 3, "disagree": 0}, "mean_difference": -8.43, "mean_absolute_difference_as_percent_of_the_mean_size": 2.0, "mean_absolute_difference_in_changes_between_members_as_percent_of_their_mean_size": 3.7}, "ωB97M-V in C-PCM against ωB97M-V": {"on_each_member's_sign": {"agree": 3, "disagree": 0}, "on_each_pair's_order": {"agree": 3, "disagree": 0}, "mean_difference": 4.4, "mean_absolute_difference_as_percent_of_the_mean_size": 1.0, "mean_absolute_difference_in_changes_between_members_as_percent_of_their_mean_size": 0.4}}}]}